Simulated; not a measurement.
{"formula": "Cs4CrCl6", "space_group": "P4/mnc", "property": "magnetic ground state among collinear orders", "method": {"name": "r²SCAN+U+rVV10 (U = 1 eV on Cr)", "program": "dft", "known_error": "On oxides and halides with a U in our tests, it told rightly whether a magnet has a net moment or is an antiferromagnet in 158 of 184, missed measured ordered moments by 0.3 μB on average, and gave an order to 10 of 11 that really have none. Its competing phases and elements may have used any of our builds. Put on one zero, their energies agreed within 0.13 meV per atom in nine of ten, but about one magnetic run in fifty ended in another state."}, "notes": ["The moments are spins alone, and a site's is that within a sphere whose radius is about 0.4 of its atom's shortest bond.", "In our tests on five chlorides and bromides, the gap in r²SCAN with a U was up to 1.5 eV too narrow."], "caution": "Some of these results are doubtful; see the notes after them.", "structure": {"cell": {"a": 9.024, "c": 9.468}, "sites": [["Cs", "8g", 0.154, 0.654, 0.25], ["Cr", "2a", 0, 0, 0], ["Cl", "4e", 0, 0, 0.2523], ["Cl", "8h", 0.1071, 0.2799, 0]], "relaxed_in": "r²SCAN+U+rVV10 (U = 1 eV on Cr)", "starting_structure": "a guess, made by putting other elements into a known structure and scaling its cell"}, "values": {"magnetic_order": "ferromagnetic", "kind_of_order_is_decided_in_this_method": false, "net_moment_μB_per_formula_unit": 4.0, "magnetisation_T": 0.12, "site_moments_μB": {"Cr": 3.46}, "list_of_orders": [{"order": "parallel spins", "energy_meV_per_magnetic_atom": 0}, {"order": "spins opposed in half of the Cr–Cr pairs at 7.95 Å", "energy_meV_per_magnetic_atom": 0.0}, {"order": "spins opposed in all of the Cr–Cr pairs at 7.95 Å", "energy_meV_per_magnetic_atom": 0.1}]}, "ground_state": {"method": "r²SCAN+U+rVV10", "program": "dft", "energy_above_hull_meV_per_atom": 61}, "notes_on_the_results": {"notes": ["By their coarse meshes of k-points, the list's energies can be several meV off.", "The magnetic order is undecided, since the lowest states are too close to rank with confidence. One of them has opposed spins and no net moment, and the values are for another. The spins lie 7.9 Å or more apart and hardly couple, so they would be paramagnetic at all but the lowest temperatures.", "This is the lowest state found from three collinear starts. The list's distances and energies, per Cr, are from rougher runs with fewer k-points, on the structure relaxed from parallel spins. The gap depends on the order: in r²SCAN+U+rVV10 and on the same k-points, another state, with opposed spins and no net moment, has a gap that is 0.05 eV wider.", "The electrons with a U may settle in several states, and this is the lowest that a search found in this cell."]}}